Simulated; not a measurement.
{"formula": "C8H13NO3S", "space_group": "P2_1", "property": "relaxed structure and formation energy", "method": {"name": "r²SCAN+rVV10", "program": "dft", "known_error": "On molecular and organic crystals with hydrogen in our tests, none with a Hubbard U, it put 14 formation energies 0.1 eV per atom below their measured enthalpies, and made volumes 5% too small, on average. Its competing phases and elements may have used any of our builds. Put on one zero, their energies agreed within 0.13 meV per atom in nine of ten, but about one magnetic run in fifty ended in another state."}, "notes": ["A learned potential took the relaxation's first steps, and DFT finished it. No distortion of lower symmetry was looked for, except any that an order of spins or orbitals brings, so the crystal may be unstable against one.", "The hull is built from a list of measured and predicted phases of these elements, in the same method. Most of those were relaxed by a learned potential and then loosely by DFT, which in a few left the potential's cell as it was.", "The formation energy leaves out zero-point energy, which matters with so much hydrogen.", "The cohesive energy is relative to free atoms, and not to free molecules.", "An organic compound can lie far above the hull and still keep, since its bonds change only over high barriers.", "The groups are judged by their atoms' distances, and leave out bonds to metals.", "A label such as C1 counts that element's sites, in the structure's order.", "The formation energy is relative to graphite, H₂ molecules, O₂ molecules, N₂ molecules and orthorhombic S₈.", "Our list of phases has no other structure of this formula, so none was compared.", "In a crystal of molecules, the gap in r²SCAN+rVV10 was typically 35 to 45% narrower than by G₀W₀ in our tests."], "values": {"formation_energy_eV_per_atom": -0.292, "energy_above_hull_meV_per_atom": 196, "cohesive_energy_eV_per_atom": 4.46, "band_gap_eV": 5.36, "gap_is_direct": false, "least_direct_gap_eV": 5.45, "density_g_per_cm3": 1.58, "volume_Å3_per_atom": 8.22, "magnetic_order": "none", "covalent_groups_of_non_metals_per_formula_unit": {"C8H13NO3S": 1}, "dimensions_of_bonding": 0, "is_polar": true, "nearest_neighbours_Å": {"C–H": 1.08, "O–S": 1.44, "C–O": 1.46, "C–N": 1.48}, "neighbours": {"C1, C2, C6 and C8": "2 H at 1.09 to 1.10 Å (107 to 108° apart) and 2 C at 1.53 to 1.55 Å (C–C–C 108 to 109°)", "C3": "2 H at 1.08 and 1.09 Å (111° apart), 1 O at 1.46 Å and 1 C at 1.52 Å (O–C–C 106°)", "C4": "1 N at 1.49 Å and 3 C (1 at 1.52 and 2 at 1.53 Å)", "C5": "1 H at 1.09 Å and 3 C at 1.53 Å", "C7": "2 H at 1.09 and 1.10 Å (108° apart), 1 N at 1.48 Å and 1 C at 1.53 Å (N–C–C 106°)", "H1, H2, H3, H4, H5, H6, H7, H8, H9, H10, H11, H12 and H13": "1 C at 1.08 to 1.10 Å", "O1 and O3": "1 S at 1.44 Å", "O2": "1 C at 1.46 Å and 1 S at 1.59 Å (C–O–S 111°)", "N": "2 C at 1.48 and 1.49 Å and 1 S at 1.64 Å", "S": "3 O (2 at 1.44 and 1 at 1.59 Å) and 1 N at 1.64 Å"}, "lowest_mixture_of_other_formulas": [{"formula": "H2O", "space_group": "R-3", "share_of_atoms": 0.346, "formation_energy_eV_per_atom": -1.067, "structure_is_from": "the Materials Project"}, {"formula": "C", "share_of_atoms": 0.279}, {"formula": "(NH4)2S", "space_group": "Fm-3m", "share_of_atoms": 0.159, "formation_energy_eV_per_atom": -0.377, "structure_is_from": "OQMD"}, {"formula": "CH4", "space_group": "I-43m", "share_of_atoms": 0.144, "formation_energy_eV_per_atom": -0.258, "structure_is_from": "the Materials Project"}, {"formula": "(NH4)2S5", "space_group": "P2_1/c", "share_of_atoms": 0.072, "formation_energy_eV_per_atom": -0.3, "structure_is_from": "the Materials Project"}], "energy_above_that_mixture_meV_per_atom": 196}, "structure": {"cell": {"a": 6.084, "b": 8.856, "c": 7.946, "beta": 93.56}, "sites": [["C", "2a", 0.0365, 0, 0.2017], ["C", "2a", 0.035, 0.3698, 0.9196], ["C", "2a", 0.0976, 0.6282, 0.535], ["C", "2a", 0.1587, 0.5404, 0.6953], ["C", "2a", 0.2861, 0.3533, 0.9258], ["C", "2a", 0.3406, 0.6132, 0.8096], ["C", "2a", 0.3554, 0.2973, 0.7551], ["C", "2a", 0.3911, 0.5081, 0.9628], ["H", "2a", 0.0157, 0.8918, 0.9532], ["H", "2a", 0.0424, 0.7638, 0.1236], ["H", "2a", 0.0614, 0.0918, 0.5222], ["H", "2a", 0.0831, 0.1008, 0.1332], ["H", "2a", 0.1034, 0.7496, 0.5512], ["H", "2a", 0.1769, 0.9679, 0.2862], ["H", "2a", 0.2859, 0.7248, 0.8483], ["H", "2a", 0.3056, 0.1802, 0.7314], ["H", "2a", 0.3411, 0.2725, 0.0228], ["H", "2a", 0.3243, 0.5544, 0.0765], ["H", "2a", 0.4311, 0.9959, 0.0109], ["H", "2a", 0.4861, 0.6308, 0.7383], ["H", "2a", 0.4655, 0.8039, 0.2518], ["O", "2a", 0.2465, 0.3273, 0.3192], ["O", "2a", 0.268, 0.5919, 0.4194], ["O", "2a", 0.4123, 0.9252, 0.544], ["N", "2a", 0.2421, 0.396, 0.6271], ["S", "2a", 0.3508, 0.4233, 0.446]], "relaxed_in": "r²SCAN+rVV10", "before_relaxation": {"source": "a measured one from the Crystallography Open Database", "space_group": "P2_1", "cell": {"a": 6.22, "b": 9.038, "c": 8.042, "beta": 93.32}, "sites": [["C", "2a", 0.0326, 0, 0.2051], ["C", "2a", 0.0377, 0.3742, 0.9162], ["C", "2a", 0.0998, 0.6271, 0.5357], ["C", "2a", 0.1583, 0.5403, 0.6934], ["C", "2a", 0.2831, 0.3572, 0.921], ["C", "2a", 0.3357, 0.6119, 0.8073], ["C", "2a", 0.3502, 0.3013, 0.7523], ["C", "2a", 0.3871, 0.5084, 0.9567], ["H", "2a", 0.006, 0.897, 0.9742], ["H", "2a", 0.0291, 0.7836, 0.1216], ["H", "2a", 0.0392, 0.098, 0.5114], ["H", "2a", 0.0751, 0.0849, 0.1432], ["H", "2a", 0.101, 0.7319, 0.5552], ["H", "2a", 0.1509, 0.9683, 0.2785], ["H", "2a", 0.2864, 0.706, 0.8455], ["H", "2a", 0.3038, 0.2011, 0.7328], ["H", "2a", 0.3296, 0.2886, 0.0069], ["H", "2a", 0.3303, 0.5498, 0.055], ["H", "2a", 0.4598, 0.9968, 0.0262], ["H", "2a", 0.4621, 0.6259, 0.7461], ["H", "2a", 0.4968, 0.8075, 0.256], ["O", "2a", 0.2539, 0.3299, 0.3241], ["O", "2a", 0.2628, 0.5883, 0.4182], ["O", "2a", 0.4214, 0.9317, 0.5398], ["N", "2a", 0.24, 0.399, 0.6254], ["S", "2a", 0.3487, 0.4262, 0.4481]]}}, "measured": ["Measured at an unlisted temperature: a = 6.220 Å, b = 9.038 Å, c = 8.042 Å and β = 93.32° (Journal of Organic Chemistry, 2007; COD 4022894). The relaxed volume is 5.3% smaller. In the measured cell, the relaxed fractional coordinates put every atom but H within 0.09 Å of its measured place, and every H within 0.22 Å. A measured place of H is often rough, above all where it was found with X-rays, which hardly see H and put it too near the atom that it is bonded to."], "notes_on_the_results": {"notes": ["Its volume ends 5% smaller than in the measured structure from which it began. The calculation leaves out thermal and zero-point expansion.", "The strongest bonds, judged by their lengths, form separate C₈H₁₃O₃NS groups, and the shortest contact between those is H–H at 2.30 Å. Between atoms other than H it is C–O at 3.02 Å.", "No moments survive from a start with parallel spins.", "The band gap is indirect, from the zone-boundary point k = (0.5, 0, 0) to Γ. The least direct gap lies at Γ. Here k is in the reciprocal axes of the conventional cell."]}, "run_times": {"relaxation_and_ground_state": ["The learned potential PET-MAD, first guess at the structure, which DFT may not use (52 atoms): 32 s on 4 vCPUs (AMD EPYC).", "r²SCAN+rVV10 single point (52 atoms, 24 k-points, spin-polarised): 17 s on 16 vCPUs (AMD EPYC).", "r²SCAN+rVV10 relaxation, 2 runs (52 atoms): 18 s (90 k-points, 2 steps) and 28 s (24 k-points, 10 steps) on 16 vCPUs (AMD EPYC).", "r²SCAN+rVV10 single point with band energies, 2 runs (52 atoms, 24 k-points): 14 s (bands at 25 k-points) and 30 s (bands at 76 k-points) on 16 vCPUs (AMD EPYC).", "Together these used 31 vCPU-minutes."]}}